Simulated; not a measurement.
{"step": "Ru(acac)2* → Ru(CH3C(O)CC(CH3)O)(acac)* + H*", "abbreviations": {"acac": "acetylacetonate, C5H7O2"}, "face": "RuAl(100)", "about": "Part of a network of reactions for the thermal atomic layer deposition of RuAl on itself. The slab was cut from the crystal at rev-vdW-DF2's lattice (a = 2.993 Å), and is 8.8 Å thick, with its lowest 57% of atoms held and Al outermost. In rev-vdW-DF2 it had the lowest surface energy of 8 endings of 5 low-index faces that aren't polar, each in its smallest cell, at chemical potentials midway between those of the film's equilibria with its two neighbouring solids. In rev-vdW-DF2's tests of this slab with Cl, CO and an adatom, a finer k-mesh than the energies' moved an energy of adsorption by up to 0.02 eV (0.9%), a wider cell (where the site was the same) by 0.02 eV (0.9%), and more held layers by 0.02 eV (1.2%), where the percentages are of those energies' mean size.", "method": "Plane-wave PAW DFT in our DFT code. rev-vdW-DF2 made the structures and vibrations, from starts that learned potentials proposed, and r²SCAN+rVV10, optB88-vdW and RPBE are single points on those structures. optB88-vdW is close kin to rev-vdW-DF2, so their agreement shows little, and RPBE has no dispersion, so it binds large fragments too weakly. A star marks what is adsorbed. Each fragment is alone in its cell on a clean face, where a film that grows is crowded and rough. Energies are electronic, with no zero-point energy unless they say so. The slab is Al72Ru54, with its lowest 72 atoms held, in a cell of 1.61 nm² by 27.5 Å, with a dipole correction. Its k-mesh is 2×2 shifted for structures and 3×3 for energies, which are extrapolated from a Gaussian smearing of 0.2 eV. Each energy had a search for lower electronic states. rev-vdW-DF2's also tested for a magnet, and the other methods have spin only where it found one. Wavenumbers are with the slab held still, so by the reduced mass the stretch of a bond to one of its atoms is too low, by up to about half where that atom is much the lighter. Reactants and products are each at their lowest found, and apart, from runs that aren't among those timed here. Atoms count as bonded within 1.22 times the sum of their covalent radii plus 0.1 Å, and hollows of different stacking aren't told apart.", "search": "The learned potential PET-MAD began 18 scans and 40 guesses with the bonds half made, and refined the lowest, which it also tried at 24 other places. Another learned potential climbed from 32 copies of the lowest tops. A second search began from a low pose of Ru(acac)2* that DFT had relaxed. DFT tried 5 of the lowest paths, and a lower one may exist. Moves between sites and conformers are taken to be faster than the step. One calculator jumped between all these structures, which is the likely cause of any warning on its trajectory's energy.", "known_errors": ["Against 15 barriers of small molecules on Ru, Rh, Ir and NiAl, derived from measurements (three are those of functionals that match molecular beams, one of them RPBE), the mean absolute error was 0.41 eV (46% of the mean size) in rev-vdW-DF2, 0.50 (55%) in r²SCAN+rVV10, 0.35 (39%) in optB88-vdW and 0.16 (18%) in RPBE. On average rev-vdW-DF2 put the 7 from the gas 0.56 eV (77%) too low, the 5 splittings on the surface 0.29 eV (31%) too low and the 3 recombinations 0.28 eV (22%) too high. In rev-vdW-DF2, 29 differences between them of over 0.2 eV (0.87 on average) were 58% off, and 86% had the right sign. So rev-vdW-DF2 missed our pass mark (0.2 eV and 25%, with differences under 50% off and 85% right in sign). RPBE met it. Trends between faces are barely tested. No measured case had a halogen, a precursor or a large ligand, or was on Mo or a silicide.", "In all 26 whole reactions that were checked against tabulated enthalpies (of metal halides, carbonyls and RuO₄), all four methods put the way from the gaseous precursor to the film too far uphill, by a mean 1.6 to 1.9 eV a molecule (47% to 57% of the mean size). Their spread doesn't show this error, and how it's shared among the steps is unknown.", "A random 162 steps were searched again on PET-MAD alone, about three times as hard and from another seed. In rev-vdW-DF2 its top was over 0.1 eV lower (about 14% of a typical barrier) in 24, and that much higher in 11. Only 10 of the lower ones were converged saddles that lead to the products, and those were at most 0.5 eV lower.", "As a test of the program alone, VASP made r²SCAN+rVV10 single points on the same structures for 1099 steps of smaller fragments without spin. Its barriers differed from our DFT code's by a mean 0.004 eV (0.6% of their mean size), and by at most 0.03."], "outcome": "The top is a saddle that was converged on DFT's forces, with a negative curvature along its mode. DFT relaxations from its two sides gave the structures before and after it. Those could stop at 0.05 eV/Å, so either may be a shelf and no true minimum.", "top_above_the_reactants_eV": {"rev-vdW-DF2": 1.96, "r²SCAN+rVV10": 2.14, "optB88-vdW": 2.06, "RPBE": 1.91, "range": "0.23 eV, 11% of their mean size (0.18 eV without RPBE)"}, "reaction_energy_eV": {"rev-vdW-DF2": -0.07, "r²SCAN+rVV10": 0.13, "optB88-vdW": -0.09, "RPBE": -0.15, "range": "0.28 eV, 255% of their mean size (0.22 eV without RPBE)", "signs": "differ"}, "rates": {"about": "By transition-state theory, at kT/h over the highest in free energy of the top and the two sides, with no tunnelling, diffusion or count of equivalent paths. Where two fragments meet, a constant is per site, and is to be multiplied by both coverages. The adsorbate's atoms vibrate harmonically on a rigid slab, with imaginary modes and those under 50 cm⁻¹ raised to that, which understates the entropy of what is loosely bound.", "°C": [200, 300, 400], "forward": {"rev-vdW-DF2_zero_point_change_to_the_top_eV": -0.17, "rev-vdW-DF2_prefactor_over_the_top_at_300_°C_per_s": "1.4e+13", "log10_rate_constant_per_s": {"rev-vdW-DF2": [-6.0, -2.6, -0.2], "r²SCAN+rVV10": [-7.8, -4.1, -1.5], "optB88-vdW": [-7.0, -3.4, -0.9], "RPBE": [-5.5, -2.2, 0.2], "range": [2.3, 1.9, 1.7], "range_without_RPBE": [1.8, 1.5, 1.3]}}, "backward": {"rev-vdW-DF2_zero_point_change_to_the_top_eV": -0.02, "rev-vdW-DF2_prefactor_over_the_top_at_300_°C_per_s": "2.1e+13", "log10_rate_constant_per_s": {"rev-vdW-DF2": [-8.1, -4.3, -1.7], "r²SCAN+rVV10": [-7.8, -4.1, -1.5], "optB88-vdW": [-9.4, -5.4, -2.6], "RPBE": [-8.5, -4.7, -1.9], "range": [1.6, 1.3, 1.1], "range_without_RPBE": [1.6, 1.3, 1.1]}}}, "in_rev-vdW-DF2": {"apart": {"Ru(acac)2*": "Ru to 2 Al; O to 1 Al (×4)", "Ru(CH3C(O)CC(CH3)O)(acac)*": "Ru to 4 Al and 1 Ru; O to 1 Al (×4); C to 1 Al", "H*": "H to 1 Al"}, "along_the_path": {"before": {"eV_against_the_top_on_the_structures_mesh": -1.94, "parting_C22–H23_Å": 1.09, "bonded": "Ru to 2 Al; O to 1 Al (×4)"}, "top": {"eV_against_the_top_on_the_structures_mesh": 0.0, "parting_C22–H23_Å": 1.42, "bonded": "Ru to 2 Al; O to 1 Al (×4)"}, "after": {"eV_against_the_top_on_the_structures_mesh": -1.1, "parting_C22–H23_Å": 2.48, "bonded": "Ru to 2 Al; O to 1 Al (×4); H to 1 Al"}}, "at_the_top": {"bonds_to_the_slab_Å": {"Ru1–Al(s)": [2.43, 2.47], "O7–Al(s)": [1.8], "O15–Al(s)": [1.8], "O21–Al(s)": [1.87], "O29–Al(s)": [1.8]}, "own_bonds_Å": {"C2–C6": 1.5, "C6–O7": 1.32, "Ru1–C8": 2.23, "C6–C8": 1.4, "Ru1–C10": 2.18, "C8–C10": 1.45, "C10–C11": 1.52, "C10–O15": 1.36, "C16–C20": 1.5, "C20–O21": 1.33, "Ru1–C22": 2.04, "C20–C22": 1.39, "Ru1–H23": 1.65, "Ru1–C24": 2.27, "C22–C24": 1.46, "C24–C25": 1.51, "C24–O29": 1.35}, "bader_charge_e": -3.72, "bader_charges_e": {"Ru1": -0.49, "C2": 0.02, "C6": 0.63, "O7": -1.37, "C8": -0.11, "C10": 0.53, "C11": 0.04, "O15": -1.34, "C16": 0.01, "C20": 0.61, "O21": -1.31, "C22": -0.25, "C24": 0.58, "C25": 0.04, "O29": -1.34}, "work_function_eV": {"clean": 3.39, "with_it": 3.65}, "largest_move_of_a_slab_atom_Å": 0.26, "wavenumbers_cm-1": "904i 49 58 63 79 91 104 110 132 133 140 152 166 169 194 200 212 223 246 255 268 287 315 321 335 355 379 394 412 420 466 475 527 529 541 577 616 626 807 816 843 854 892 913 954 971 977 989 995 1005 1012 1016 1113 1157 1188 1205 1248 1265 1329 1337 1341 1343 1347 1378 1401 1407 1415 1418 1424 1428 1436 1468 1498 1950 2822 2899 2915 2916 2938 2949 2980 2981 3017 3021 3036 3039 3058", "structure_Å": "Ru1 0.00 0.00 1.93; C2 3.27 1.17 3.50; H3 4.24 0.89 3.94; H4 3.48 1.94 2.74; H5 2.62 1.60 4.28; C6 2.66 -0.04 2.84; O7 3.42 -0.56 1.90; C8 1.54 -0.66 3.41; H9 1.21 -0.24 4.37; C10 0.77 -1.78 2.91; C11 -0.17 -2.46 3.89; H12 0.40 -3.22 4.46; H13 -0.97 -2.99 3.34; H14 -0.62 -1.75 4.59; O15 1.28 -2.65 2.00; C16 -3.90 -0.58 3.15; H17 -4.57 -1.01 2.38; H18 -3.24 -1.37 3.53; H19 -4.54 -0.23 3.97; C20 -3.13 0.58 2.61; O21 -3.83 1.53 1.99; C22 -1.75 0.70 2.72; H23 -1.45 -0.65 2.40; C24 -0.91 1.89 2.79; C25 -0.35 2.29 4.13; H26 0.60 2.83 4.01; H27 -1.06 2.99 4.61; H28 -0.21 1.43 4.80; O29 -1.08 2.97 2.00; Al(s) -1.29 -0.90 0.08; Al(s) 0.98 1.30 0.07; Al(s) 3.03 -0.82 0.16; Al(s) 0.93 -2.89 0.25; Al(s) -3.41 1.33 0.17; Al(s) -1.20 3.31 0.23"}}, "notes": ["Whatever has over nine atoms other than H is in a wider cell than the rest. Each energy is taken against its own cell's clean slab."], "run_times": ["a search for a fragment's poses with the learned potential PET-MAD (155 atoms): 2,063 s on 16 vCPUs (AMD EPYC).", "a search for a step's saddles with the learned potential PET-MAD, 2 runs (155 atoms): 1,604 to 1,813 s each on 16 vCPUs (AMD EPYC, Intel Xeon).", "rev-vdW-DF2 search for a saddle and its ends in our DFT code, with the learned potential PET-MAD choosing the steps, 3 runs (155 atoms): 932 to 6,306 s each on 16 vCPUs (AMD EPYC, Intel Xeon).", "rev-vdW-DF2 relaxation of a slab in our DFT code (126 atoms): 84 s on 16 vCPUs (AMD EPYC).", "rev-vdW-DF2 single point on a slab in our DFT code, with a search for lower electronic states, 3 runs (126 to 155 atoms): 52 to 953 s each on 16 vCPUs (AMD EPYC, Intel Xeon).", "r²SCAN+rVV10 single point on a slab in our DFT code, with a search for lower electronic states, 2 runs (126 to 155 atoms): 325 to 1,110 s each on 16 vCPUs (AMD EPYC, Intel Xeon).", "optB88-vdW single point on a slab in our DFT code, with a search for lower electronic states, 2 runs (126 to 155 atoms): 91 to 102 s each on 16 vCPUs (AMD EPYC).", "RPBE single point on a slab in our DFT code, with a search for lower electronic states, 2 runs (126 to 155 atoms): 63 to 86 s each on 16 vCPUs (AMD EPYC, Intel Xeon).", "searches for saddles and their ends with a learned potential, and not DFT (155 atoms): 22 s on one shared H100.", "rev-vdW-DF2 force constants of an adsorbate by finite differences in our DFT code, 5 runs (155 atoms): 979 to 2,825 s each on 16 vCPUs (AMD EPYC, Intel Xeon)."]}